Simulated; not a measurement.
{"formula": "Y3ScRh8", "space_group": "R3m", "property": "relaxed structure and formation energy", "method": {"name": "r²SCAN", "program": "dft", "known_error": "On alloys and other crystals with few anions or none in our tests, it missed measured formation enthalpies by 0.05 eV per atom and volumes by 1.5% on average. Its competing phases and elements may have used any of our builds. Put on one zero, their energies agreed within 0.13 meV per atom in nine of ten, but about one magnetic run in fifty ended in another state."}, "notes": ["A learned potential took the relaxation's first steps, and DFT finished it. No distortion of lower symmetry was looked for, except any that an order of spins or orbitals brings, so the crystal may be unstable against one.", "The hull is built from a list of measured and predicted phases of these elements, in the same method. Most of those were relaxed by a learned potential and then loosely by DFT, which in a few left the potential's cell as it was.", "In our tests the cohesive energies of 22 transition metals missed by 0.4 eV per atom on average, and a compound carries its elements' errors in proportion.", "The states at the Fermi level are averaged over about 0.1 eV.", "A label such as Y1 counts that element's sites, in the structure's order.", "The formation energy is relative to hcp Y (ferromagnetic in r²SCAN, unlike the real metal; the moments lower that metal by about 40 meV per Y atom), hcp Sc (ferromagnetic in r²SCAN, unlike the real metal; the moments lower that metal by about 40 meV per Sc atom) and fcc Rh.", "Our list of phases has no other structure of this formula, so none was compared."], "values": {"formation_energy_eV_per_atom": -0.759, "energy_above_hull_meV_per_atom": 19, "cohesive_energy_eV_per_atom": 5.75, "band_gap_eV": 0.0, "states_at_fermi_level_per_eV_per_atom": 0.5, "unenhanced_sommerfeld_coefficient_mJ_per_K2_per_mol_of_atoms": 1.18, "density_g_per_cm3": 9.11, "volume_Å3_per_atom": 17.23, "magnetic_order": "none", "dimensions_of_bonding": 3, "is_polar": true, "nearest_neighbours_Å": {"Rh–Rh": 2.61, "Y–Rh": 3.03, "Sc–Rh": 3.04}, "neighbours": {"Y1": "12 Rh (3 at 3.03, 3 at 3.08 and 6 at 3.10 Å), 3 Sc at 3.20 Å and 1 Y at 3.25 Å", "Y2": "12 Rh (3 at 3.09, 6 at 3.10 and 3 at 3.13 Å) and 4 Y at 3.25 Å", "Y3": "12 Rh (6 at 3.07, 3 at 3.10 and 3 at 3.16 Å), 1 Sc at 3.20 Å and 3 Y at 3.25 Å", "Sc": "12 Rh (3 at 3.04, 3 at 3.08 and 6 at 3.09 Å) and 4 Y at 3.20 Å", "Rh1": "6 Rh (3 at 2.61 and 3 at 2.62 Å), 3 Y at 3.08 Å and 3 Sc at 3.08 Å [icosahedron]", "Rh2": "6 Rh (3 at 2.65 and 3 at 2.66 Å) and 6 Y (3 at 3.09 and 3 at 3.10 Å) [icosahedron]", "Rh3": "6 Rh at 2.62 to 2.65 Å, 1 Sc at 3.04 Å and 5 Y (4 at 3.10 and 1 at 3.16 Å) [icosahedron]", "Rh4": "6 Rh (1 at 2.61, 4 at 2.63 and 1 at 2.66 Å), 4 Y (1 at 3.03, 2 at 3.07 and 1 at 3.13 Å) and 2 Sc at 3.09 Å [icosahedron]"}, "lowest_mixture_of_other_formulas": [{"formula": "YRh2", "space_group": "Fd-3m", "share_of_atoms": 0.75, "formation_energy_eV_per_atom": -0.774, "structure_is_from": "the Materials Project"}, {"formula": "ScRh3", "space_group": "Pm-3m", "share_of_atoms": 0.167, "formation_energy_eV_per_atom": -0.646, "structure_is_from": "the Materials Project"}, {"formula": "ScRh", "space_group": "Pm-3m", "share_of_atoms": 0.083, "formation_energy_eV_per_atom": -1.075, "structure_is_from": "the Materials Project"}], "energy_above_that_mixture_meV_per_atom": 19}, "structure": {"cell": {"a": 5.267, "c": 25.818}, "sites": [["Y", "3a", 0, 0, 0], ["Y", "3a", 0, 0, 0.126], ["Y", "3a", 0, 0, 0.5036], ["Sc", "3a", 0, 0, 0.6277], ["Rh", "3a", 0, 0, 0.3139], ["Rh", "3a", 0, 0, 0.814], ["Rh", "9b", 0.1672, 0.8328, 0.3963], ["Rh", "9b", 0.1666, 0.8334, 0.8984]], "relaxed_in": "r²SCAN", "before_relaxation": {"source": "a calculated one from the Alexandria database", "space_group": "R3m", "cell": {"a": 5.312, "c": 26.016}, "sites": [["Y", "3a", 0, 0, 0], ["Y", "3a", 0, 0, 0.1263], ["Y", "3a", 0, 0, 0.5037], ["Sc", "3a", 0, 0, 0.6279], ["Rh", "3a", 0, 0, 0.314], ["Rh", "3a", 0, 0, 0.8142], ["Rh", "9b", 0.1672, 0.8328, 0.3965], ["Rh", "9b", 0.1666, 0.8334, 0.8985]]}}, "notes_on_the_results": {"notes": ["No lower state came from starting with parallel spins."]}, "run_times": {"relaxation_and_ground_state": ["The learned potential PET-MAD, first guess at the structure, which DFT may not use (12 atoms): 11 s on 4 vCPUs (AMD EPYC).", "r²SCAN single point, 5 runs (12 atoms): from 20 s (196 k-points, light settings) to 57 s (500 k-points) on 4 vCPUs (Intel Xeon), summing to 3.2 min.", "r²SCAN relaxation (12 atoms, 196 k-points, 5 steps): 20 s on 16 vCPUs (Intel Xeon).", "r²SCAN single point with band energies (12 atoms, 256 k-points, bands at 150 k-points): 24 s on 16 vCPUs (Intel Xeon).", "Together these used 25 vCPU-minutes."]}}